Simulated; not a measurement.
{"formula": "CaBi2Ta2O9", "space_group": "Cmc2_1", "property": "lattice thermal conductivity", "of": {"temperature_K": 600}, "method": {"name": "the phonons' Boltzmann equation with three-phonon, four-phonon and isotope scattering, and wave-like tunnelling between branches, on forces from r²SCAN", "program": "The DFT code, phono3py 4.13 and FourPhonon 1.3, with our own scripts for the force constants", "known_error": "In our tests near 300 K, some in PBEsol, crystals that were too anharmonic for this method or had imaginary modes came out at 0.3 to 4 times the measured value."}, "notes": ["Wavevectors q are in the reciprocal axes of the conventional cell.", "The vibrations are calculated without spin–orbit coupling, which can shift them with such heavy atoms.", "The remaining notes are on the crystal's structure and ground state.", "With spin–orbit coupling a gap in r²SCAN is usually too narrow, so it needn't be nearer the real one than the gap without."], "caution": "Some of these results are doubtful; see the notes after them.", "structure": {"cell": {"a": 25.101, "b": 5.435, "c": 5.491}, "sites": [["Ca", "4a", 0, 0.2447, 0], ["Bi", "8b", 0.1989, 0.2213, 0.0418], ["Ta", "8b", 0.0815, 0.2525, 0.4659], ["O", "4a", 0, 0.3274, 0.4297], ["O", "8b", 0.0615, 0.0371, 0.7342], ["O", "8b", 0.0858, 0.4483, 0.1515], ["O", "8b", 0.1543, 0.1722, 0.4522], ["O", "8b", 0.251, 0.484, 0.2635]], "relaxed_in": "r²SCAN", "starting_structure": "a measured one from the Crystallography Open Database"}, "values": {"conductivity_W_per_m_K": null}, "ground_state": {"method": "r²SCAN", "program": "dft", "energy_above_hull_meV_per_atom": 0, "magnetic_order": "none"}, "notes_on_the_results": {"notes": ["The conductivity isn't settled, since at 600 K the calculated widths of its phonons are on average 10.2% of their frequencies, and we trust this perturbation theory only up to 8%. The fitted force constants give no imaginary phonon.", "The solution itself came to 1.25 W/(m K), as a mean over directions. That and the figures below may be far off, and count as no values. In our tests, crystals that were too anharmonic mostly came out at 0.4 to 0.9 times their measured conductivities, but CuI at 4 times. The force constants were fitted to the forces in 70 randomly displaced supercells, with Born charges found by perturbation theory with r²SCAN.", "By direction, the solution came to 0.84 W/(m K) along a, 1.47 along b and 1.45 along c.", "The heat capacity is 2.90 MJ/(m³ K). In displacements as large as classical thermal motion's, the cubic forces are 21% of the harmonic ones. The strongest bonds set that figure, which says little of a loosely held atom. Over all the modes, most of which carry little heat, the phonons' widths are on average 10.2% of their frequencies. Four-phonon collisions make 24% of the scattering of those that carry the heat.", "Half of the heat is carried by phonons below 134 cm⁻¹, and nine tenths below 595, in a spectrum that reaches 900. Half is carried by free paths of over 0.52 nm, in modes that hold 9.6% of the heat capacity. Half is carried by phonons that are faster than 1.8 km/s, and half by those that live longer than 0.42 ps. These medians follow whichever modes still carry the heat, so more scattering can raise them.", "By frequency, in steps of 100 cm⁻¹ from zero, the shares of the heat are 38, 18, 11, 11, 8, 5, 4 and 2%, with 4% above 800. By branch, counted from the lowest at each wavevector, the first 6 carry 6, 10, 5, 1, 1 and 2%, and the other 78 together 75%.", "These are the 8 modes with the largest shares of the heat on this mesh of 150 wavevectors, each with its number of equivalent wavevectors, its frequency, speed and lifetime, and their joint share: branch 2 at q = (1/3, 0, 0), ×2, 13 cm⁻¹, 2.8 km/s, 16 ps, 2.3%; branch 3 at q = (1/3, 0, 0), ×2, 17 cm⁻¹, 3.5 km/s, 7.0 ps, 1.6%; branch 2 at q = (0, 1/5, 0), ×2, 33 cm⁻¹, 2.0 km/s, 4.0 ps, 1.4%; branch 2 at q = (1/3, 0, 1/5), ×4, 35 cm⁻¹, 2.0 km/s, 1.9 ps, 1.1%; branch 1 at q = (1/3, 0, 1/5), ×4, 31 cm⁻¹, 1.9 km/s, 2.0 ps, 1.1%; branch 2 at q = (1/3, 1/5, 0), ×4, 34 cm⁻¹, 1.8 km/s, 2.4 ps, 1.1%; branch 2 at q = (0, 0, 1/5), ×2, 33 cm⁻¹, 2.2 km/s, 2.4 ps, 0.9%; branch 13 at q = (2/3, 1/5, 1/5), ×8, 110 cm⁻¹, 2.5 km/s, 0.69 ps, 0.8%. The modes nearest Γ also stand for the longer waves that the mesh misses, so their shares, and those of the lowest frequencies, depend on the mesh. The four-phonon rates are sampled at random, so the lifetime and share of a mode that is scattered mostly that way can be far off.", "It would be 15% higher without four-phonon scattering, the same with one isotope of each element, and the same by relaxation times, which treat every collision as resisting the flow. Tunnelling between modes gives 66% of it, or 0.82 W/(m K), which is left out of the shares of the heat above. In grains of 100 nm, whose walls scatter every phonon, it is 1.25 W/(m K), or 100% as much. Of the heat in those grains, tunnelling aside, half is carried below 140 cm⁻¹ and nine tenths below 596, and the lowest three branches carry 20%. With the bulk crystal's tunnelling, the conductivity within such a grain is 0.83 W/(m K) along a, 1.46 along b and 1.45 along c. Tunnelling isn't calculated again for the mean values without four-phonon scattering, with one isotope of each element and in grains, but is held at 0.82 W/(m K).", "By the fitted force constants, the lowest optical mode at Γ is 42 cm⁻¹, moving the atoms mostly along c, with 54% of its kinetic energy on Bi, 32% on Ta and 10% on O; and the lowest mode of the waves that double the cell, at the zone-boundary point q = (1, 0, 0), is 25 cm⁻¹, moving the atoms mostly along c, with 87% of its kinetic energy on Bi. Under 40 cm⁻¹ the fit can be off by tens of cm⁻¹, and can hide a weak instability.", "At 600 K its phonons are strongly damped. Heat then also shifts their frequencies, which is left out, and can change the value by a third or more.", "A separate calculation of its harmonic spectrum, by frozen waves, found no imaginary mode at its own wavevectors.", "The remaining notes are on the crystal's structure and ground state.", "Learned potentials relaxed some other structures of this formula and put them higher, and DFT didn't calculate them, so one may still be lower.", "Without spin–orbit coupling, a wide gap in r²SCAN of an oxide of Bi is typically within about 10% of the measured edge of absorption."]}, "run_times": {"this_property": ["Drawing of randomly displaced supercells: 2 s on 4 vCPUs (Intel Xeon).", "r²SCAN single point, 59 runs: from 14 s (84 atoms, 2 k-points) to 7.1 min (140 atoms, 2×2×2 k-mesh) on 4 vCPUs, summing to 73 min.", "r²SCAN single point, 13 runs: from 9 s (112 atoms, 2 k-points) to 36 s (140 atoms, 3 k-points) on 16 vCPUs, summing to 3.9 min.", "r²SCAN single point, 2 runs (112 atoms, 6 k-points): 3 to 4 s each on one H100 GPU.", "r²SCAN DFPT permittivity and Born charges with their ground state (28 atoms, 36 k-points, further k-points of its own for the field's response): 3.2 min on 4 vCPUs (Intel Xeon Platinum 8488C).", "phono3py and FourPhonon, phonon Boltzmann transport with three-phonon scattering and randomly sampled four-phonon processes, after a fit of force constants to given forces (28 atoms, 150 three-phonon q-points): 7.5 min on 16 vCPUs (Intel Xeon).", "Together these used 8.1 vCPU-hours and 7 s of an H100."]}}